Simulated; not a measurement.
{"formula": "C11H12FIN4O3", "space_group": "P1", "property": "spin–orbit splittings at the band edges", "method": {"name": "r²SCAN with spin–orbit coupling", "program": "dft", "known_error": "In our tests on 11 semiconductors with no atom heavier than tellurium, r²SCAN's split-off energies were typically 5% under the measured ones (in Carrier and Wei, arXiv:cond-mat/0403409), while its gaps are usually too narrow, and its spin splittings have had only one test against measurement (Sakano et al., arXiv:1205.3005)."}, "notes": ["The bands, and so the gap, were made self-consistent with spin–orbit coupling, with no atom moved.", "Coordinates of k are in the reciprocal axes of the conventional cell.", "The remaining notes are on the crystal's structure and ground state.", "In a crystal of molecules, the gap in r²SCAN+rVV10 was typically 35 to 45% narrower than by G₀W₀ in our tests."], "caution": "The crystal's structure or ground state is in some doubt; see the notes after the results.", "structure": {"cell": {"a": 5.455, "b": 6.798, "c": 9.003, "alpha": 84.39, "beta": 78.59, "gamma": 71.98}, "sites": [["C", "1a", 0, 0, 0], ["C", "1a", -0.0152, 0.4977, 0.3214], ["C", "1a", 0.1959, 0.1859, 0.4355], ["C", "1a", 0.1766, -0.0324, 0.4388], ["C", "1a", 0.6188, 0.5686, 0.0165], ["C", "1a", 0.6928, 0.469, 0.147], ["C", "1a", 0.716, 0.744, 0.9891], ["C", "1a", 0.7482, 0.8888, 0.8693], ["C", "1a", 0.8465, 0.7431, 0.1088], ["C", "1a", 0.8254, 0.4928, 0.4798], ["C", "1a", 1.0072, 0.322, 0.5636], ["H", "1a", 0.1124, 0.1062, 0.0026], ["H", "1a", 0.2876, 0.4354, 0.5844], ["H", "1a", 0.1118, 0.5962, 0.3183], ["H", "1a", 0.2218, 0.8905, 0.5474], ["H", "1a", 0.3227, 0.8818, 0.3468], ["H", "1a", 0.3983, 0.1763, 0.4426], ["H", "1a", 0.5181, 0.8222, 0.7419], ["H", "1a", 0.6633, 0.3289, 0.2032], ["H", "1a", 0.6966, 0.9851, 0.6516], ["H", "1a", 0.8975, 0.2363, 0.6446], ["H", "1a", 0.9293, -0.0467, 0.3165], ["H", "1a", 0.7596, 0.6406, 0.5343], ["O", "1a", 0.1368, 0.4085, 0.6494], ["O", "1a", 0.1337, 0.2883, 0.2942], ["O", "1a", 0.9228, 0.966, 0.4259], ["N", "1a", -0.0248, 0.877, 0.1238], ["N", "1a", 0.6314, 0.9125, 0.7478], ["N", "1a", 0.8313, 0.576, 0.2044], ["N", "1a", 0.9027, 0.0079, 0.8744], ["I", "1a", 0.4084, 0.4717, 0.886], ["F", "1a", 0.6023, 0.4358, 0.4684]], "relaxed_in": "r²SCAN+rVV10", "starting_structure": "a measured one from the Crystallography Open Database"}, "values": {"r²SCAN_gap_without_the_coupling_eV": 3.12, "r²SCAN_gap_with_the_coupling_eV": 3.11, "valence_top_at": "Γ", "conduction_bottom_at": "zone-boundary point k = (0.5, 0, 0.5)", "valence_spin_splitting_meV": 0, "valence_spin_splitting_coefficient_α_eV_Å": "under 0.05", "conduction_spin_splitting_meV": 0, "conduction_spin_splitting_coefficient_α_eV_Å": "under 0.05"}, "ground_state": {"method": "r²SCAN+rVV10", "program": "dft", "energy_above_hull_meV_per_atom": 299, "magnetic_order": "none"}, "notes_on_the_results": {"notes": ["Without the coupling, neither edge is a threefold level that lies clear of the other bands, so no split-off energy is given.", "Spins at the valence edge: the band's two branches lie within 1 meV of each other. Near Γ they have no splitting that is linear in k, or one with a coefficient under 0.05 eV Å. The fit gives about 0.021, which is too small to be resolved here.", "Spins at the conduction edge: the band's two branches lie within 1 meV of each other. Near the zone-boundary point k = (0.5, 0, 0.5) they have no splitting that is linear in k, or one with a coefficient under 0.05 eV Å.", "The remaining notes are on the crystal's structure and ground state.", "The crystal's relaxation moved far from the starting structure.", "Its volume ends 6% smaller than in the measured structure from which it began. The calculation leaves out thermal and zero-point expansion."]}, "run_times": {"this_property": ["r²SCAN single point, 2 runs (32 atoms): 8 s (32 k-points) and 15 s (140 k-points) on 16 vCPUs.", "r²SCAN single point with band energies, 2 runs (32 atoms, 32 k-points): 10 s (bands at 14 k-points) and 23 s (bands at 129 k-points) on 16 vCPUs.", "r²SCAN+SOC single point with band energies (32 atoms, 32 k-points, with a search for the band edges over many further k-points): 1.8 min on 16 vCPUs (Intel Xeon).", "Together these used 43 vCPU-minutes."]}}